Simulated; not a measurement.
{"formula": "Ba5GeBr5", "space_group": "C2/m", "property": "orbital make-up of the electronic states", "method": {"name": "r²SCAN+rVV10, with Löwdin's projections of the states", "program": "our DFT code", "known_error": "In our tests on 61 crystals, our DFT code and VASP agreed within 0.05 eV on a centre and 1 point on a share nine times in ten, but another choice of orbitals often changes a share by 10 to 60% of itself, and typically moves a centre by 0.1 eV, or by 0.3 for an early metal's d and 0.7 for a metal's p."}, "notes": ["Our DFT code projects the states on free atoms' orbitals, made orthogonal by Löwdin's method, and our own script averages over energy, so counts and shares are approximate.", "A shell's centre is the mean energy of the middle 80% of its filled states, over all its element's atoms, and its marks are the means around their 10% and 90% points. Its count includes its share of the bonds, so a formally empty shell has one too.", "Energies are from the Fermi level, and states are counted down to −17 eV. A shell may have gaps between its marks, so its centre is a mean and needn't be a level. Weight in a distant band can pull a mark far out, and the centre too.", "Densities of states are of both spins, and are converged to about 5%, except beside narrow peaks and in dips. Those at the Fermi level are averaged over about 0.1 eV, so beside a steep edge they take in its tail.", "The rest of the states lies in shells that aren't named, such as most elements' outer s, or in no orbital, as between the atoms. Most metals' empty p shells aren't projected on, so their neighbours' counts and shares take in part of that weight.", "The empty d shell of Ba is projected on for the shares, and not for the counts.", "The d shell of Ba is wide enough to take in part of the neighbours' states, so its weight at the Fermi level can be too high.", "These states are calculated without spin–orbit coupling, which would split Ba 5p and Br 4p."], "structure": {"cell": {"a": 14.828, "b": 6.604, "c": 9.41, "beta": 108.58}, "sites": [["Ba", "2a", 0, 0, 0], ["Ba", "4i", 0.3428, 0, 0.6783], ["Ba", "4i", 0.3413, 0, 0.1621], ["Ge", "2b", 0, 0.5, 0], ["Br", "2d", 0, 0.5, 0.5], ["Br", "4i", 0.1681, 0, 0.8283], ["Br", "4i", 0.1715, 0, 0.339]], "relaxed_in": "r²SCAN+rVV10", "starting_structure": "a calculated one from the Alexandria database"}, "values": {"filled_shells": {"Ba 5p": {"electrons_per_atom": 5.9, "centre_eV": -14.99, "lower_mark_eV": -15.2, "upper_mark_eV": -14.6}, "Ge 4s": {"electrons_per_atom": 1.7, "centre_eV": -7.51, "lower_mark_eV": -8.3, "upper_mark_eV": -7.1}, "Ge 4p": {"electrons_per_atom": 4.5, "centre_eV": -1.31, "lower_mark_eV": -2.7, "upper_mark_eV": -1.0}, "Br 4p": {"electrons_per_atom": 5.8, "centre_eV": -5.88, "lower_mark_eV": -6.3, "upper_mark_eV": -5.4}}, "states_at_the_fermi_level_per_eV_per_atom": 0.31, "mean_states_per_eV_per_atom_in_ranges_from_the_fermi_level": {"−1.5 to 0 eV": 0.38, "−0.3 to 0 eV": 0.24, "0 to 0.3 eV": 0.4, "0 to 1.5 eV": 0.68}, "shares_at_the_fermi_level_percent": {"Ba 5d": 90, "Br 4p": 3, "Ge 4p": 2, "the rest": 4}, "states_at_the_fermi_level_per_eV_per_atom_of_its_element": {"Ba 5d": 0.61, "Ge 4s": 0.001, "Ge 4p": 0.08, "Br 4p": 0.018}}, "ground_state": {"method": "r²SCAN+rVV10", "program": "our DFT code", "energy_above_hull_meV_per_atom": 30, "magnetic_order": "none"}, "notes_on_the_results": {"notes": ["Within 1.5 eV of the Fermi level the density of states, per eV and atom and averaged over about 0.1 eV, is highest (1.37) at −1.30 eV. It stays above half of that from −1.43 to −1.12 eV. Within 1.5 eV of the Fermi level it is lowest (0.005) at −0.60 eV."]}, "run_times": {"this_property": ["Our DFT code, r²SCAN+rVV10 single point with density of states, 2 runs (11 atoms, 144 k-points, 968-point k-mesh for the density of states): 2.5 min each on 16 vCPUs (Intel Xeon).", "Of these, the runs added for the analysis of the shells (methods run: r²SCAN+rVV10) used 39 vCPU-minutes.", "Of these, the runs added for the analysis of the Fermi level (methods run: r²SCAN+rVV10) used 40 vCPU-minutes.", "A calculation may also rest on runs that weren't added for it."]}}